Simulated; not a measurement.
{"formula": "Co2ZnIn5", "space_group": "P4_2/m", "property": "plasma frequency and Fermi velocity", "method": {"name": "r²SCAN", "program": "The DFT code and BoltzTraP2 26.3.1", "known_error": "In our tests on 28 metals, its plasma frequencies missed the measured ones by 13% in the median and were mostly too high, most of all in the magnets Fe and FeSn, at 1.7 and 2.6 times the measured."}, "notes": ["BoltzTraP2 interpolated the bands from 255 irreducible k-points. The sums over the Fermi surface are at 300 K, without spin–orbit coupling. The plasma frequency is Drude's, unscreened. All electrons are taken to have one mean free path λ, which isn't calculated. Correlations that make electrons heavier are left out.", "These are the figures of the magnetic order that is given, and can change much with that order.", "The remaining notes are on the crystal's structure and ground state.", "r²SCAN can give a metal moments that are too large, or that the real one lacks, and can choose the wrong order."], "values": {"plasma_frequency_eV": 1.88, "rms_fermi_velocity_1e5_m_per_s": 5.54, "resistivity_times_mean_free_path_1e-16_ohm_m2": 81.6, "lowest_plasma_frequency_eV": 1.85, "highest_plasma_frequency_eV": 1.9, "resistivity_times_mean_free_path_along_best_axis_1e-16_ohm_m2": 78.8, "resistivity_times_mean_free_path_along_worst_axis_1e-16_ohm_m2": 83.1, "spin_polarisation_of_current_percent": 99}, "structure": {"cell": {"a": 6.693, "c": 7}, "sites": [["Co", "4j", 0.1509, 0.3481, 0], ["Zn", "2a", 0, 0, 0], ["In", "2b", 0.5, 0.5, 0], ["In", "8k", 0.1459, 0.6728, 0.2396]], "relaxed_in": "r²SCAN", "starting_structure": "a calculated one from the Open Quantum Materials Database"}, "ground_state": {"method": "r²SCAN", "program": "dft", "energy_above_hull_meV_per_atom": 0, "magnetic_order": "ferromagnetic"}, "notes_on_the_results": {"notes": ["The plasma frequency is 1.90 eV in the ab plane and 1.85 along c, with a root mean square of 1.88.", "The resistivity times λ is 83.1 × 10⁻¹⁶ Ω m² in the ab plane and 78.8 along c, with a harmonic mean of 81.6.", "The mean plasma frequency is 1.88 eV for the majority spin and 0.11 eV for the minority spin, which add in squares. In these sums the two spins have 0.08 and 0.00 states per eV and atom. With one relaxation time, the current's spin polarisation is 99%, in favour of the majority spin."]}, "run_times": {"this_property": ["r²SCAN single point with band energies, 5 runs (16 atoms, 512 k-points, spin-polarised): from 49 s (bands at 42 k-points) to 2.2 min (bands at 320 k-points) on 16 vCPUs (AMD EPYC), summing to 7.0 min.", "BoltzTraP2, band interpolation and Boltzmann transport, 3 runs (16 atoms, 14 bands): from 5 s (42 irreducible k-points) to 6 s (255 irreducible k-points) on 4 vCPUs (AMD EPYC), summing to 17 s.", "Together these used 1.9 vCPU-hours."]}}